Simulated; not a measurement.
{"formula": "Y4CrGa12", "space_group": "Im-3m", "property": "Bader charges", "method": {"name": "r²SCAN, with Bader's analysis of the density", "program": "our DFT code", "known_error": "In our tests on over 100 crystals, our DFT code's and VASP's mean charges of an element differed by 0.01 e in the median, and by about 0.3 e at most, in perchlorates, where our DFT code's match a calculation with all the electrons."}, "notes": ["Sites are numbered by element in the order of the structure's list, and are given only where an element's atoms differ by 0.05 e or more.", "A Bader charge is not an oxidation state: in a salt it's usually smaller, and in an alloy it also counts how the atoms share the space.", "Our own script averages the atoms' charges, and gives any maximum of the density on a bond between two like atoms of a non-metal or metalloid to those atoms.", "Electrons between the atoms, as in an electride, count as an atom's unless the density has a maximum there.", "The remaining notes are on the crystal's structure and ground state.", "r²SCAN puts the magnetic metals Cr, Fe and Co too low in energy beside many of their compounds, so one that has been made can seem unstable, most of all where that element is among its competing phases.", "r²SCAN can give a metal moments that are too large, or that the real one lacks, and can choose the wrong order."], "structure": {"cell": {"a": 8.611}, "sites": [["Y", "8c", 0.25, 0.25, 0.25], ["Cr", "2a", 0, 0, 0], ["Ga", "12d", 0.25, 0, 0.5], ["Ga", "12e", 0.3003, 0, 0]], "relaxed_in": "r²SCAN", "starting_structure": "a calculated one from the Alexandria database"}, "values": {"mean_charges_e": {"Y": 1.57, "Cr": 0.46, "Ga": -0.56}, "charges_of_unlike_sites_e": {"Ga1": -0.51, "Ga2": -0.61}, "mean_basin_volumes_Å3": {"Y": 15.7, "Cr": 14.5, "Ga": 20.2}}, "ground_state": {"method": "r²SCAN", "program": "our DFT code", "energy_above_hull_meV_per_atom": 34, "magnetic_order": "antiferromagnetic"}, "run_times": {"this_property": ["Our DFT code, r²SCAN single point with Bader charges (34 atoms, 128 k-points, spin-polarised): 49 s on 16 vCPUs (Intel Xeon)."]}}